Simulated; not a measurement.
{"formula": "Cu2MgSbS4", "space_group": "I-42m", "property": "optical response and colour of a metal", "method": {"name": "r²SCAN", "program": "dft", "known_error": "In our tests on 21 metals, its reflectance near 633 nm missed the measured one by 4 percentage points in the median, but by 19 to 28 in copper, TiN and AuAl₂, and in an earlier test by 38 in VN."}, "notes": ["The spectrum is that of independent particles, without local fields or spin–orbit coupling. The free electrons' damping isn't calculated, but taken as 0.1 eV. The transitions between bands are smeared by 0.1 eV, and their lifetimes, which would smooth peaks and dips, are left out.", "A reflectance is a flat surface's at normal incidence, and the colour is that of its mirror reflection in daylight. They and ε are means over polarisations. The film is free-standing and has that mean ε, and the sunlight is AM1.5G. The sphere is far smaller than the wavelength, and a value for a range is a mean over photon energy.", "r²SCAN puts the filled d bands of Cu too high, so any transitions from them begin too low, in a true metal by some tenths of an eV.", "The lowest plasmon is taken as the first energy at which ε₁ rises through zero with an ε₂ under 2, or under 5 if that zero is sharp. The strongest peak of energy loss can lie far higher. Over 8 eV ε₁ often grazes zero, so the plasmon can be many eV wide, and another zero could have counted. Its energy hasn't been tested against measurement."], "values": {"unscreened_plasma_energy_of_free_electrons_eV": 1.76, "least_unscreened_plasma_energy_over_polarisations_eV": 1.3, "polarisation_of_plasmon_and_onset": "across c", "lowest_plasmon_eV": 18.4, "interband_onset_eV": 0.54, "reflectance_percent": {"450 nm": 28, "550 nm": 29, "633 nm": 26, "650 nm": 24}, "permittivity_at_633_nm": {"ε1": 8.7, "ε2": 2.5}, "interband_ε2": {"0.5 eV": 0.82, "0.75 eV": 4.4, "1 eV": 6.2, "1.25 eV": 3.9, "1.5 eV": 3.9, "2 eV": 2.9, "3 eV": 6.8, "5 eV": 5.1}, "colour_CIELAB": {"L*": 60, "a*": -2, "b*": 0, "C*": 2}, "sunlight_absorbed_by_an_opaque_piece_percent": 74, "daylight_through_a_10_nm_film_percent": 57, "width_of_hyperbolic_range_eV": 0.09, "absorption_of_a_small_sphere_in_water_um2_per_um3": {"400 to 700 nm": 8.1, "700 to 1350 nm": 5.2}, "mean_interband_ε2_from_800_to_2500_nm": 4.2}, "structure": {"cell": {"a": 5.576, "c": 10.96}, "sites": [["Cu", "4d", 0, 0.5, 0.25], ["Mg", "2a", 0, 0, 0], ["Sb", "2b", 0, 0, 0.5], ["S", "8i", 0.2417, 0.2417, 0.1407]], "relaxed_in": "r²SCAN", "starting_structure": "a calculated one from the Alexandria database"}, "ground_state": {"method": "r²SCAN", "program": "dft", "energy_above_hull_meV_per_atom": 121, "magnetic_order": "none"}, "notes_on_the_results": {"notes": ["The free electrons' plasma energy is 1.76 eV (2.0 across c and 1.3 along c). The plasmon is given for light polarised across c, where the crystal conducts best. That polarisation's ε₁ first rises through zero at 0.55 eV, but with an ε₂ of 3.3 that is too damped to count as a plasmon. With such a loss a zero counts only if its width is under a fifth of its energy, and this one's width is 0.14 eV, which depends on the assumed damping. The lowest zero that is sharp, or has little loss, is the plasmon at 18.40 eV.", "Up to 8 eV, the mean ε₂ of the transitions between bands has local peaks of 6.2 at 1.0 eV, 8.1 at 3.3 eV, 5.6 at 4.9 eV and 9.5 at 6.4 eV. For light polarised across c, the ε₂ of the transitions between bands first reaches 1 at 0.54 eV. A clear window, in which it stays under 1 just above the plasmon, is looked for only where the plasmon lies under 5 eV.", "Between 0.5 and 5 eV, a small sphere of it in water absorbs with its most prominent peak at 4.48 eV, where its cross-section for each volume is 32 μm² per μm³ and ε is 1.1 + 4.6i for the polarisation that absorbs most. The sphere's plasmon needs ε₁ near −3.5 and a small ε₂.", "From 0.39 eV to 0.48 eV the crystal is hyperbolic: ε₁ is negative for one polarisation and positive for another, and in both larger in size than ε₂. The loss matters least at 0.42 eV, where ε is −9.3 + 5.0i across c and 5.2 + 2.5i along c. Its lower end is set by the positive ε₁, and just beyond it ε is 2.9 + 3.0i along c. Its upper end is set by the negative ε₁, and just beyond it ε is −3.6 + 3.6i across c."]}, "run_times": {"this_property": ["r²SCAN single point with independent-particle optics (8 atoms, 392 k-points, 196-point k-mesh for the optics, 93 bands, k·p interpolation between the k-points): 27 s on 4 vCPUs (AMD EPYC)."]}}